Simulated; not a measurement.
{"formula": "Li2CO3", "space_group": "C2/c", "property": "relaxed structure and ground state", "method": {"name": "RPBE", "program": "dft", "in_general": "The crystal is relaxed with density functional theory in a plane-wave PAW code, using RPBE, a GGA functional, with spin. DFT starts from a learned potential's guess (PET-MAD or PET-OMat) where that lies near the starting structure, and from the starting structure too where the guess goes far. A few collinear magnetic orders are tried wherever a moment survives, and the relaxation keeps the starting symmetry unless such an order lowers it. All this is at 0 K, for perfectly ordered crystals, without zero-point energy, spin–orbit coupling, a Hubbard U or long-range dispersion forces."}, "values": {"volume_Å3_per_atom": 10.75, "density_g_per_cm3": 1.9, "formation_energy_eV_per_atom": -1.808, "band_gap_eV": 5.21, "least_direct_gap_eV": 5.35, "magnetic_order": "none"}, "structure": {"cell": {"a": 8.455, "b": 5.07, "c": 6.599, "beta": 114.19}, "sites": [["Li", "8f", 0.2001, 0.0483, 0.3416], ["C", "4e", 0, 0.5639, 0.25], ["O", "4e", 0, 0.818, 0.25], ["O", "8f", 0.1469, 0.4349, 0.3159]], "relaxed_in": "RPBE", "starting_structure": "a measured one from the Crystallography Open Database", "before_relaxation": {"space_group": "C2/c", "cell": {"a": 8.353, "b": 4.974, "c": 6.189, "beta": 114.68}, "sites": [["Li", "8f", 0.1955, 0.0557, 0.3312], ["C", "4e", 0, 0.5676, 0.25], ["O", "4e", 0, 0.8231, 0.25], ["O", "8f", 0.1468, 0.4366, 0.3136]]}}, "measured": ["Measured at an unlisted temperature: a = 8.353 Å, b = 4.974 Å, c = 6.189 Å and β = 114.68° (Idemoto et al., Journal of Physics and Chemistry of Solids, 1998; COD 9009642). The relaxed volume is 10.4% larger. In the measured cell, the relaxed fractional coordinates put every atom within 0.07 Å of its measured place."], "notes_on_the_results": {"notes": ["Relaxed Li₂CO₃: space group C2/c, 12 atoms in the primitive cell, 10.75 Å³ per atom, 1.90 g/cm³", "Neighbours: Li has 4 O at 1.94 to 2.10 Å [LiO₄ tetrahedron, angles 94 to 116°]. C has 3 O (1 at 1.29 and 2 at 1.31 Å). O1 has 1 C at 1.29 Å and 2 Li at 1.94 Å. O2 has 1 C at 1.31 Å and 3 Li (1 at 2.00, 1 at 2.05 and 1 at 2.10 Å). The shortest Li–Li distance is 2.80 Å.", "Formation energy: −1.808 eV per atom, from bcc Li (space group Im-3m), graphite (space group P6_3/mmc) and O₂ molecules.", "Magnetism: no moments survive from a start with parallel spins.", "Band gap (RPBE): 5.21 eV, indirect, from a point near k = (1, 0.27, 0) to a point near k = (0.35, 0, −0.13). The least direct gap is 5.35 eV, at a point near k = (0.46, 0, −0.23). Here k is in the reciprocal axes of the conventional cell."]}, "run_times": {"this_calculation": ["RPBE single point, 2 runs (12 atoms): 4 s (320 k-points) and 12 s (72 k-points, spin-polarised) on 4 vCPUs.", "RPBE relaxation, 2 runs (12 atoms): 3 s (75 k-points, 2 steps) and 13 s (72 k-points, 10 steps) on 4 vCPUs (AMD EPYC).", "RPBE single point with band energies, 2 runs (12 atoms, 75 k-points): 2 s (bands at 27 k-points) and 4 s (bands at 138 k-points) on 4 vCPUs (AMD EPYC).", "Together these used 2.5 vCPU-minutes."]}}